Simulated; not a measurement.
{"formula": "InAsO4", "space_group": "I4_1/a", "property": "band gap", "method": {"name": "HSE06, without phonons or spin–orbit coupling, but for the values that name the coupling", "program": "dft", "known_error": "In our tests on 31 oxides and halides of Zn, Cd, Ga, In, Ge, Sn or Sb, HSE06's gap was nearly always narrower than the measured one, by 0.55 eV on average."}, "notes": ["HSE06's band edges were sought on its k-mesh, at points where the ground state's bands lie at or near their edges, and where its own levels pointed to a narrower gap. So a place that symmetry doesn't fix is usually taken from those bands, and is only rough.", "Coordinates of k are in the reciprocal axes of the conventional cell."], "values": {"band_gap_eV": 3.42, "gap_type": "indirect, but nearly direct", "valence_top_at": "near k = (0.29, 0.15, 0)", "conduction_bottom_at": "Γ", "least_direct_gap_eV": 3.45, "least_direct_gap_at": "Γ", "band_gap_with_spin_orbit_eV": 3.43}, "structure": {"origin_choice": 2, "cell": {"a": 4.833, "c": 11.182}, "sites": [["In", "4a", 0, 0.25, 0.125], ["As", "4b", 0, 0.25, 0.625], ["O", "16f", 0.163, 0.0055, 0.2971]], "relaxed_in": "r²SCAN", "starting_structure": "a calculated one from the Alexandria database"}, "ground_state": {"method": "r²SCAN", "program": "dft", "energy_above_hull_meV_per_atom": 22, "band_gap_eV": 2.28, "magnetic_order": "none"}, "notes_on_the_results": {"notes": ["The gap with spin–orbit coupling is HSE06's, plus the 0.01 eV that the coupling adds to the gap in r²SCAN on this structure.", "The remaining notes are on the crystal's structure and ground state.", "The crystal lies 22 meV per atom above another structure of this formula, one from our own calculations in space group Pbcn."]}, "run_times": {"this_property": ["HSE06 single point with band energies (12 atoms, 75 k-points, bands at 6 k-points): 27 s on 16 vCPUs (Intel Xeon).", "r²SCAN+SOC single point with band energies (12 atoms, 75 k-points, with a search for the band edges over many further k-points): 35 s on 16 vCPUs (Intel Xeon).", "Together these used 17 vCPU-minutes.", "Of these, the runs added for a study of the band edges with spin–orbit coupling (methods run: r²SCAN+SOC) used 9.3 vCPU-minutes.", "A calculation may also rest on runs that weren't added for it."]}}